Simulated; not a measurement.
{"formula": "Ti5Fe4Sb4", "space_group": "R3m", "property": "relaxed structure and formation energy", "method": {"name": "r²SCAN", "program": "dft", "known_error": "On magnetic metals in our tests, it missed measured formation enthalpies by 0.08 eV per atom and volumes by 2% on average. Its competing phases and elements may have used any of our builds. Put on one zero, their energies agreed within 0.13 meV per atom in nine of ten, but about one magnetic run in fifty ended in another state."}, "notes": ["A learned potential took the relaxation's first steps, and DFT finished it. No distortion of lower symmetry was looked for, except any that an order of spins or orbitals brings, so the crystal may be unstable against one.", "The values with spin–orbit coupling rest on a further run, with no atom moved and the spins started along c. All the others leave it out.", "The hull is built from a list of measured and predicted phases of these elements, in the same method. Most of those were relaxed by a learned potential and then loosely by DFT, which in a few left the potential's cell as it was.", "In our tests the cohesive energies of 22 transition metals missed by 0.4 eV per atom on average, and a compound carries its elements' errors in proportion.", "The states at the Fermi level are averaged over about 0.1 eV.", "A label such as Ti1 counts that element's sites, in the structure's order.", "The formation energy is relative to ω-Ti (lower in r²SCAN than its usual form), ferromagnetic bcc Fe and rhombohedral Sb.", "Our list of phases has no other structure of this formula, so none was compared.", "The relaxed crystal is itself among the listed phases, one from the Materials Project.", "r²SCAN puts the magnetic metals Cr, Fe and Co too low in energy beside many of their compounds, so one that has been made can seem unstable, most of all where that element is among its competing phases. In our tests, the formation energies of CoSb, Co₂P, Zr₂Co, HfCo₂, FeGe, FeSi and Cr₃Si lay about 0.1 to 0.2 eV per atom above measured ones, but those of Pt's alloys with Cr or Fe (CrPt₃, FePt, FePt₃ and Fe₃Pt) lay about as far below.", "r²SCAN can give a metal moments that are too large, or that the real one lacks, and can choose the wrong order."], "structure": {"cell": {"a": 4.27, "c": 41.728}, "sites": [["Ti", "3a", 0, 0, 0], ["Ti", "3a", 0, 0, 0.0675], ["Ti", "3a", 0, 0, 0.2556], ["Ti", "3a", 0, 0, 0.5063], ["Ti", "3a", 0, 0, 0.7587], ["Fe", "3a", 0, 0, 0.1931], ["Fe", "3a", 0, 0, 0.4391], ["Fe", "3a", 0, 0, 0.6923], ["Fe", "3a", 0, 0, 0.9422], ["Sb", "3a", 0, 0, 0.133], ["Sb", "3a", 0, 0, 0.3725], ["Sb", "3a", 0, 0, 0.6289], ["Sb", "3a", 0, 0, 0.8804]], "relaxed_in": "r²SCAN", "before_relaxation": {"source": "a calculated one from the Materials Project", "space_group": "R3m", "cell": {"a": 4.271, "c": 41.035}, "sites": [["Ti", "3a", 0, 0, 0], ["Ti", "3a", 0, 0, 0.068], ["Ti", "3a", 0, 0, 0.2552], ["Ti", "3a", 0, 0, 0.5081], ["Ti", "3a", 0, 0, 0.7601], ["Fe", "3a", 0, 0, 0.1944], ["Fe", "3a", 0, 0, 0.4397], ["Fe", "3a", 0, 0, 0.6938], ["Fe", "3a", 0, 0, 0.9438], ["Sb", "3a", 0, 0, 0.1344], ["Sb", "3a", 0, 0, 0.3732], ["Sb", "3a", 0, 0, 0.6281], ["Sb", "3a", 0, 0, 0.8807]]}}, "values": {"formation_energy_eV_per_atom": -0.298, "energy_above_hull_meV_per_atom": 102, "cohesive_energy_eV_per_atom": 4.32, "band_gap_eV": 0.0, "states_at_fermi_level_per_eV_per_atom": 0.39, "unenhanced_sommerfeld_coefficient_mJ_per_K2_per_mol_of_atoms": 0.93, "density_g_per_cm3": 7.18, "volume_Å3_per_atom": 16.9, "magnetic_order": "antiferromagnetic", "kind_of_order_is_decided_in_this_method": true, "net_moment_μB_per_formula_unit": 0.0, "formation_energy_with_spin_orbit_eV_per_atom": -0.295, "band_gap_with_spin_orbit_eV": 0.0, "states_at_fermi_level_with_spin_orbit_per_eV_per_atom": 0.39, "dimensions_of_bonding": 3, "is_polar": true, "nearest_neighbours_Å": {"Ti–Fe": 2.41, "Fe–Sb": 2.51, "Ti–Ti": 2.67}, "neighbours": {"Ti1": "4 Fe (1 at 2.41 and 3 at 2.69 Å), 1 Ti at 2.82 Å and 6 Sb (3 at 2.93 and 3 at 2.96 Å)", "Ti2": "4 Ti (3 at 2.67 and 1 at 2.82 Å), 4 Sb (1 at 2.73 and 3 at 2.74 Å) and 6 Fe (3 at 2.94 and 3 at 3.02 Å)", "Ti3": "4 Fe (3 at 2.60 and 1 at 2.61 Å) and 6 Sb (3 at 2.98 and 3 at 3.02 Å)", "Ti4": "4 Fe (3 at 2.60 and 1 at 2.81 Å) and 6 Sb (3 at 2.98 and 3 at 3.00 Å)", "Ti5": "4 Fe (3 at 2.53 and 1 at 2.77 Å), 3 Ti at 2.67 Å and 3 Sb at 3.00 Å", "Fe1": "4 Sb (1 at 2.51 and 3 at 2.61 Å) and 4 Ti (3 at 2.60 and 1 at 2.61 Å)", "Fe2": "7 Ti (3 at 2.53, 1 at 2.81 and 3 at 2.94 Å) and 4 Sb (3 at 2.72 and 1 at 2.78 Å)", "Fe3": "4 Sb (3 at 2.53 and 1 at 2.65 Å) and 7 Ti (3 at 2.69, 1 at 2.77 and 3 at 3.02 Å)", "Fe4": "4 Ti (1 at 2.41 and 3 at 2.60 Å) and 4 Sb (1 at 2.58 and 3 at 2.60 Å)", "Sb1": "4 Fe (1 at 2.51 and 3 at 2.72 Å) and 7 Ti (1 at 2.73, 3 at 2.98 and 3 at 3.00 Å)", "Sb2, Sb3 and Sb4": "4 Fe at 2.53 to 2.78 Å and 6 Ti at 2.74 to 3.02 Å"}, "lowest_mixture_of_other_formulas": [{"formula": "TiSb", "space_group": "P6_3/mmc", "share_of_atoms": 0.615, "formation_energy_eV_per_atom": -0.567, "structure_is_from": "the Materials Project"}, {"formula": "TiFe2", "space_group": "Fd-3m", "share_of_atoms": 0.231, "formation_energy_eV_per_atom": -0.218, "structure_is_by_analogy": true}, {"formula": "Fe", "share_of_atoms": 0.154}], "energy_above_that_mixture_meV_per_atom": 102}, "notes_on_the_results": {"notes": ["The TiFe₂ in the mixture lies 7 meV per atom below a measured form, which is in space group P6_3/mmc (COD 1539904)."]}, "run_times": {"relaxation_and_ground_state": ["The learned potential PET-OMat, first guess at the structure, which DFT may not use (13 atoms): 10 s on 4 vCPUs (AMD EPYC).", "r²SCAN single point, 3 runs (13 atoms, spin-polarised): from 76 s (196 k-points, light settings) to 2.9 min (49 k-points) on 4 vCPUs, summing to 6.3 min.", "r²SCAN relaxation, 4 runs (spin-polarised): from 66 s (13 atoms, 196 k-points, 7 steps) to 2.5 min (13 atoms, 169 k-points, 8 steps) on 4 vCPUs, summing to 7.2 min.", "r²SCAN single point, 63 runs: from 23 s (13 atoms, 256 k-points, spin-polarised, light settings) to 19 min (26 atoms, 196 k-points, spin-polarised, light settings) on 4 vCPUs, summing to 2.0 h.", "r²SCAN single point with band energies (26 atoms, 256 k-points, bands at 60 k-points, spin-polarised): 8.2 min on 4 vCPUs (Intel Xeon 6975P-C).", "r²SCAN single point with density of states (26 atoms, 49 k-points, 392-point k-mesh for the density of states, spin-polarised): 6 s on one H100 GPU.", "r²SCAN+SOC single point with density of states (26 atoms, 49 k-points, 392-point k-mesh for the density of states): 9 s on one H100 GPU.", "Together these used 9.4 vCPU-hours and 15 s of an H100."]}}